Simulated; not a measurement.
{"formula": "Sb3AsSe6", "space_group": "P2_1/m", "property": "point defect", "of": {"defect": "Sb vacancy", "site": ["Sb", "2e", 0.4304, 0.25, 0.8607]}, "method": {"name": "r²SCAN+rVV10 supercell at one k-point, searched from several starting structures in PBEsol, corrected for its size, and set against HSE06's band edges", "program": "VASP 6.6.1, with our DFT code for the band edges and the permittivity, and pydefect 0.10.1 for the correction", "known_error": "This sort of defect wasn't checked systematically, but donors' levels deeper than 0.1 eV were 0.4 eV from measured ones on average, and anion vacancies' 0.6 eV; formation energies were 0.5 eV off for Schottky and Frenkel pairs, nearly all in halides, and a like calculation of neutral oxygen vacancies was 0.8 eV off."}, "notes": ["At the higher charges, the vacancy's holes can bond the anions around it in many ways. So further starting structures brought those anions together, or moved one towards the empty site. The most promising new structures, if any, were also relaxed in r²SCAN+rVV10, and count where it finds them clearly lower. A still lower one isn't ruled out.", "Only the nearest neighbours are listed, so longer bonds may be left out."], "caution": "Some of these results are doubtful; see the notes after them.", "structure": {"cell": {"a": 11.885, "b": 3.915, "c": 12.497, "beta": 106.19}, "sites": [["Sb", "2e", 0.0604, 0.25, 0.3418], ["Sb", "2e", 0.4304, 0.25, 0.8607], ["Sb", "2e", 0.645, 0.25, 0.5652], ["As", "2e", 0.8254, 0.25, 0.0534], ["Se", "2e", 0.0347, 0.25, 0.8815], ["Se", "2e", 0.2438, 0.25, 0.2669], ["Se", "2e", 0.3849, 0.25, 0.0552], ["Se", "2e", 0.4249, 0.25, 0.604], ["Se", "2e", 0.7478, 0.25, 0.2128], ["Se", "2e", 0.8666, 0.25, 0.5075]], "relaxed_in": "r²SCAN+rVV10", "starting_structure": "a calculated one from the Alexandria database"}, "values": {"host_band_gap_eV": 0.39, "stable_charges": [0, -1, -2, -3], "transition_levels": [{"charges": "0/-1", "above_valence_band_eV": 0.0, "below_conduction_band_eV": 0.39, "kind": "shallow acceptor"}, {"charges": "-1/-2", "above_valence_band_eV": 0.01, "below_conduction_band_eV": 0.38, "kind": "shallow acceptor"}, {"charges": "-2/-3", "above_valence_band_eV": 0.03, "below_conduction_band_eV": 0.37, "kind": "shallow acceptor"}], "formation_energy_with_fermi_level_at_valence_band_top_eV": {"+1": 0.57, "0": 0.43, "-1": 0.43, "-2": 0.45, "-3": 0.47}, "formation_energy_with_fermi_level_in_mid_gap_eV": -0.12, "growth_for_these_energies": {"favours_the_defect": "most", "chemical_potentials_from_elements_at_0_K_eV": {"Sb": -0.71}, "in_equilibrium_with": ["the phases into which the crystal would decompose, in its place", "solid Sb₂Se₃ from the Materials Project", "solid SbSe₂ (structure by analogy)"]}, "opposite_growth": {"chemical_potentials_from_elements_at_0_K_eV": {"Sb": -0.38}, "in_equilibrium_with": ["the phases into which the crystal would decompose, in its place", "elemental As", "solid As₂Se₃ from the Materials Project", "solid Sb₂Se₃ from the Materials Project"], "adds_to_formation_energy_eV": 0.33}}, "ground_state": {"method": "r²SCAN+rVV10", "program": "our DFT code", "energy_above_hull_meV_per_atom": 44, "magnetic_order": "none"}, "notes_on_the_results": {"notes": ["Charges from +1 to −3 were calculated, in a supercell of 60 atoms whose images lie 11.7 Å apart. There, at one mean-value k-point, away from Γ, VASP relaxed 36 defect structures with PBEsol, and then, with r²SCAN+rVV10, the best at each charge that the defect held. A relaxation stops, often at its first step in the second functional, once it is predicted to gain under 4 meV more in the first or 8 meV in the second, and that gain is counted. One that runs out of steps may have up to 50 meV left. The size correction (after Kumagai and Oba) uses a static permittivity taken as 22 to 86 by axis. In our DFT code's perturbation theory with r²SCAN a polar vibration is too near zero in frequency to fix the permittivity, and that vibration is taken as real and very soft. That functional gives this crystal a direct gap of only 0.32 eV, so the permittivity is a rough one, from a coarse k-mesh that avoids the points of high symmetry. Of three sites it is on the one that is lowest at a charge of −3, by 0.41 and 1.01 eV in PBEsol. Its other charges were started only there, and on another site its levels may differ.", "Aligned by the mean electrostatic potential, HSE06's valence-band top lies 0.12 eV below r²SCAN+rVV10's, and its conduction-band bottom 0.14 eV above r²SCAN+rVV10's, whose gap is 0.13 eV with the supercell's settings. These values leave out spin–orbit coupling, which narrows the ground state's gap by 0.02 eV. Unless it is said below, a deep level stays put while those edges move, so its depth changes by that edge's shift.", "The level (0/−1) is shallow: no deeper state of its hole was found by a search that began in PBEsol, and a hydrogen-like model with a calculated band mass of 0.42 free-electron masses binds it by under 0.01 eV. The level (−1/−2) is shallow: no deeper state of its hole was found by a search that began in PBEsol, and a hydrogen-like model with a calculated band mass of 0.42 free-electron masses binds it by roughly 0.013 eV. The level (−2/−3) is shallow: no deeper state of its hole was found by a search that began in PBEsol, and a hydrogen-like model with a calculated band mass of 0.42 free-electron masses binds it by roughly 0.028 eV. No positive state was found to be stable in the gap (though the crossing (+1/−3) lies only 0.03 eV inside the valence band).", "At a charge of −3, its 6 nearest Se (at first 2.63 to 3.19 Å away) move by up to 0.2 Å outwards and 0.2 Å inwards.", "At a charge of +1 it or the atoms near it can rearrange, but the best such structure that was found misses being stable by 0.15 eV where it comes nearest: one Se atom nearby moves 2.3 Å, into the empty site, and then has 2 Se at 2.38 to 2.44 Å.", "These energies put the crystal 44 meV per atom above its competing phases of other formulas, so it is taken as level with them, which narrows the chemical potentials' range or fixes them.", "With the Fermi level less than 0.24 eV below the conduction-band bottom its energy is below zero, so it would form until it had pushed the Fermi level back.", "The remaining notes are on the crystal's structure and ground state.", "The ground state's band edges weren't searched for again with spin–orbit coupling, so its gap with that may be too wide.", "In r²SCAN+rVV10, a gap as narrow as this crystal's is often half the real one, or less."]}, "run_times": {"this_property": ["Our DFT code, r²SCAN single point (20 atoms, 18 k-points): 20 s on 4 vCPUs (AMD EPYC).", "Our DFT code, r²SCAN single point (20 atoms, 72 k-points): 14 s on 16 vCPUs (AMD EPYC).", "Our DFT code, r²SCAN single point with band energies, 3 runs (20 atoms, 48 k-points): from 15 s (bands at 15 k-points) to 36 s (bands at 101 k-points) on 16 vCPUs (AMD EPYC), summing to 71 s.", "Our DFT code, r²SCAN single point with band energies (20 atoms, 32 k-points, bands at 4 k-points): 28 s on 4 vCPUs (AMD EPYC).", "Our DFT code, HSE06 single point with band energies, 3 runs (20 atoms, 36 k-points): from 62 min (bands at 2 k-points) to 2.8 h (bands at 10 k-points) on 32 vCPUs (AMD EPYC), summing to 6.3 h.", "Our DFT code, r²SCAN DFPT permittivity and Born charges with their ground state (20 atoms, 18 k-points): 9.6 min on 16 vCPUs (AMD EPYC).", "Our DFT code, r²SCAN DFPT Γ-point phonons with their ground state (20 atoms, 18 k-points): 53 min on 16 vCPUs (AMD EPYC).", "pydefect, finite-size charge corrections, 39 runs: 2 to 5 s each on 4 vCPUs (AMD EPYC), summing to 1.9 min.", "Its runs, timed or not, include those on the perfect crystal, and any on an element, but not those behind its hull of competing phases."]}}